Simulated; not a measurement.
{"formula": "Sr3Ca3TiS8", "space_group": "R-3m", "property": "band gap", "method": {"name": "HSE06, without phonons or spin–orbit coupling, but for the values that name the coupling", "program": "dft", "known_error": "In our tests on 150 semiconductors to which it gave 1 to 4 eV, HSE06 missed the measured gap by 0.3 eV on average, and was up to about 1 eV too narrow in ionic ones."}, "structure": {"cell": {"a": 8.058, "c": 20.272}, "sites": [["Sr", "9d", 0.5, 0, 0.5], ["Ca", "9e", 0.5, 0, 0], ["Ti", "3a", 0, 0, 0], ["S", "6c", 0, 0, 0.2549], ["S", "18h", 0.1481, 0.8519, 0.0699]], "relaxed_in": "r²SCAN+rVV10", "starting_structure": "a calculated one from the Alexandria database"}, "values": {"band_gap_eV": 2.56, "gap_type": "direct", "valence_top_at": "Γ", "conduction_bottom_at": "Γ", "least_direct_gap_eV": 2.56, "band_gap_with_spin_orbit_eV": 2.53}, "ground_state": {"method": "r²SCAN+rVV10", "program": "dft", "energy_above_hull_meV_per_atom": 55, "band_gap_eV": 1.75, "magnetic_order": "none"}, "notes_on_the_results": {"notes": ["The gap with spin–orbit coupling is HSE06's, less the 0.03 eV that the coupling takes from the gap in r²SCAN on this structure."]}, "run_times": {"this_property": ["HSE06 single point with band energies (15 atoms, 3×3×3 k-mesh, bands at 3 k-points): 23 s on 16 vCPUs (AMD EPYC).", "r²SCAN single point, 2 runs (15 atoms): 14 s (3×3×3 k-mesh) and 21 s (5×5×5 k-mesh) on 4 vCPUs (AMD EPYC).", "r²SCAN single point with band energies, 2 runs (15 atoms, 3×3×3 k-mesh): 14 s (bands at 3 k-points) and 24 s (bands at 35 k-points) on 4 vCPUs (AMD EPYC).", "r²SCAN+SOC single point with band energies (15 atoms, 3×3×3 k-mesh, with a search for the band edges over many further k-points): 12 s on 16 vCPUs (AMD EPYC).", "Together these used 14 vCPU-minutes.", "Of these, the runs added for a study of the band edges with spin–orbit coupling (methods run: r²SCAN, r²SCAN+SOC) used 8.1 vCPU-minutes.", "A calculation may also rest on runs that weren't added for it."]}}